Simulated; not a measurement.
{"formula": "C9H14Cl2OTi", "space_group": "P2_1", "property": "refractive index and optical absorption", "method": {"name": "r²SCAN+rVV10 by independent particles, moved to HSE06's gap, without excitons, local fields, phonons or spin–orbit coupling", "program": "dft", "known_error": "In our tests on three crystals of molecules or rare-gas atoms the refractive index was 6 to 9% too high, partly because their relaxed cells are denser than the measured ones."}, "notes": ["The onsets rest on HSE06's gap, which is too narrow in such crystals, and leave out excitons, which lower a real edge and so take back much of that error, or reverse it. In our two tests, that gap lay 0.3 and 0.4 eV above the measured edge of absorption.", "Coordinates of k are in the reciprocal axes of the conventional cell.", "The remaining notes are on the crystal's structure and ground state.", "In a crystal of molecules, the gap in r²SCAN+rVV10 was typically 35 to 45% narrower than by G₀W₀ in our tests."], "structure": {"cell": {"a": 6.796, "b": 9.093, "c": 9.06, "beta": 109.13}, "sites": [["Ti", "2a", 0.1756, 0.0038, 0.2156], ["H", "2a", 0.1105, 0.3927, 0.0476], ["H", "2a", 0.1229, 0.5882, 0.0501], ["H", "2a", 0.1435, 0.0832, 0.5723], ["H", "2a", 0.1932, 0.413, 0.5723], ["H", "2a", 0.2182, 0.8945, 0.6048], ["H", "2a", 0.2214, 0.1721, 0.9401], ["H", "2a", 0.2297, 0.4867, 0.9253], ["H", "2a", 0.2133, 0.8777, 0.915], ["H", "2a", 0.2527, 0.5972, 0.5417], ["H", "2a", 0.3488, 0.4562, 0.3514], ["H", "2a", 0.3858, 0.0352, 0.7161], ["H", "2a", 0.4765, 0.3195, 0.491], ["H", "2a", 0.4896, 0.2421, 0.2223], ["H", "2a", 0.4718, 0.7667, 0.1812], ["C", "2a", 0.1048, 0.4906, 0.9764], ["C", "2a", 0.274, 0.007, 0.6019], ["C", "2a", 0.3149, 0.0958, 0.0262], ["C", "2a", 0.3094, 0.9408, 0.0131], ["C", "2a", 0.3204, 0.4895, 0.5805], ["C", "2a", 0.4548, 0.1325, 0.175], ["C", "2a", 0.4378, 0.4367, 0.4744], ["C", "2a", 0.4455, 0.8821, 0.1538], ["C", "2a", 0.4631, 0.5005, 0.7451], ["O", "2a", 0.3723, 0.021, 0.4853], ["Cl", "2a", 0.0436, 0.2148, 0.2867], ["Cl", "2a", 0.095, 0.7787, 0.2973]], "relaxed_in": "r²SCAN+rVV10", "starting_structure": "a measured one from the Crystallography Open Database"}, "values": {"refractive_index_at_long_wavelengths": 1.77, "electronic_permittivity": 3.13, "refractive_index_at_589_nm": 1.81, "refractive_index_at_589_nm_by_polarisation": {"along c": 1.78, "along b": 1.82, "perpendicular to the bc plane": 1.82}, "birefringence_at_long_wavelengths": 0.036, "birefringence_at_589_nm": 0.041, "abbe_number": 27, "onset_of_direct_absorption_at_1_per_μm_eV": 3.99, "onset_above_band_gap_eV": 0.06, "onset_of_direct_absorption_at_10_per_μm_eV": 4.72, "direct_absorption_at_589_nm_per_μm": 0, "efficiency_of_an_ideal_solar_cell_0.5_μm_thick_by_direct_absorption_percent": 0.0}, "ground_state": {"method": "r²SCAN+rVV10", "program": "dft", "energy_above_hull_meV_per_atom": 184, "magnetic_order": "none"}, "notes_on_the_results": {"notes": ["Every transition is moved up by 1.22 eV, which makes the least direct gap 3.99 eV, as in HSE06. The band gap in HSE06 is 3.93 eV, and without phonons nothing is absorbed between the two.", "The transition across r²SCAN+rVV10's least direct gap, at the zone-boundary point k = (0, 0, 0.5), is weak: its Kane energy 2|p|²/m is 0.06 eV, as a mean over polarisations. The first transition at that point whose mean Kane energy is 1 eV or more lies 1.90 eV higher.", "Some polarisation reaches 1 per μm at 3.99 eV, and at 4.33 eV all of them do, a spread of 0.34 eV. The first polarisation lies along b and the last at 29° from a, 90° apart. In between, the strongest absorption falls back to 0.49 per μm, at 4.24 eV.", "Up to 11 eV, the mean ε₂, smoothed by 0.1 eV, has 5 peaks, of which the lowest in energy and the most prominent are 0.94 at 4.8 eV, 2.8 at 5.5 eV, 4.1 at 6.3 eV and 4.5 at 8.1 eV."]}, "run_times": {"this_property": ["HSE06 single point with band energies (54 atoms, 20 k-points, bands at 7 k-points): 47 s on 32 vCPUs (Intel Xeon).", "r²SCAN+rVV10 single point with independent-particle optics (54 atoms, 36 k-points, 221 bands, k·p interpolation between the k-points): 65 s on 16 vCPUs (Intel Xeon).", "r²SCAN+rVV10 single point with independent-particle optics (54 atoms, 36 k-points, 1 k-point for the optics, 86 empty bands): 50 s on 16 vCPUs (Intel Xeon).", "Together these used 56 vCPU-minutes."]}}